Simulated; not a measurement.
{"formula": "Bi5Os2O12", "space_group": "C2/m", "property": "effective masses", "method": {"name": "r²SCAN without spin–orbit coupling or phonons, as the bare bands' conductivity masses, averaged over each edge's carriers at 300 K", "program": "The DFT code and BoltzTraP2 26.3.1"}, "notes": ["A carrier's mass is the harmonic mean over directions.", "The distance to the next band is the least at one k-point, among the states within 0.1 eV of the edge.", "The masses are averaged over magnetic domains.", "The moments are held in their order, which a real crystal may have lost at 300 K. Another order, even of nearly the same energy, can halve or double a heavy mass.", "The remaining notes are on the crystal's structure and ground state.", "The ground state's band edges weren't searched for again with spin–orbit coupling, so its gap with that may be too wide. The ground state's two gaps alone don't show whether spin–orbit coupling has inverted the bands.", "The magnetic orders were compared without spin–orbit coupling, which is strong on Os, and can change which is lowest.", "r²SCAN can choose the wrong magnetic order, or give one to a crystal that really has none."], "caution": "Some of these results are doubtful; see the notes after them.", "values": {"electron_mass_mₑ": 13, "electron_masses_by_direction_mₑ": {"at 3° from a": 7.1, "along b": 15, "at 3° from the normal to the ab plane": 32}, "electron_density_of_states_mass_mₑ": 12, "effective_density_of_conduction_states_at_300_K_per_cm3": 1e+21, "distance_to_the_next_conduction_band_of_its_spin_eV": 0.34, "hole_mass_mₑ": 1.6, "hole_masses_by_direction_mₑ": {"at 18° from a": 0.99, "at 18° from the normal to the ab plane": 2.0, "along b": 2.5}, "hole_density_of_states_mass_mₑ": 2.4, "effective_density_of_valence_states_at_300_K_per_cm3": 9.2e+19, "distance_to_the_next_valence_band_of_its_spin_eV": 0.23}, "structure": {"cell": {"a": 13.167, "b": 5.716, "c": 7.9, "beta": 110.24}, "sites": [["Bi", "2a", 0, 0, 0], ["Bi", "4i", 0.3017, 0, 0.1543], ["Bi", "4i", 0.3063, 0, 0.6803], ["Os", "4h", 0, 0.2202, 0.5], ["O", "4i", 0.0097, 0, 0.3106], ["O", "4i", 0.4981, 0, 0.657], ["O", "8j", 0.1532, 0.2484, 0.0921], ["O", "8j", 0.1595, 0.2427, 0.6117]], "relaxed_in": "r²SCAN", "starting_structure": "a calculated one from the Alexandria database"}, "ground_state": {"method": "r²SCAN", "program": "dft", "energy_above_hull_meV_per_atom": 50, "magnetic_order": "antiferromagnetic"}, "notes_on_the_results": {"notes": ["Spin–orbit coupling, which is left out, takes much of r²SCAN's gap, so the real masses may be far from these, and even several times lighter.", "The gap of these bands, 0.16 eV, is well under HSE06's, 0.87, but HSE06 can overstate the gaps of such compounds, so either may be the nearer.", "The real crystal may be a metal, without these band edges.", "The magnetic cell is twice as large as the crystal's primitive cell. That folds the bands, so the next band can be the same one, brought from another wavevector.", "The remaining notes are on the crystal's structure and ground state.", "Without a U, the gap in r²SCAN of a compound with moments on an open d shell can be several times too narrow."], "on_the_method": {"known_error": "We have no test on magnets or on bands as narrow as its electrons', whose masses depend strongly on the functional, and whose real carriers often hop as small polarons."}}, "run_times": {"this_property": ["r²SCAN single point with band energies, 6 runs (38 atoms, 90 k-points, spin-polarised): from 84 s (bands at 2 k-points) to 12 min (bands at 320 k-points) on 16 vCPUs, summing to 35 min.", "BoltzTraP2, band interpolation and Boltzmann transport (38 atoms, 10 bands, 551 irreducible k-points): 7 s on 4 vCPUs (AMD EPYC).", "Together these used 9.4 vCPU-hours."]}}